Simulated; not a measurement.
{"formula": "DyMn4Al8", "space_group": "I4/mmm", "property": "magnetic moments under pressure", "method": {"name": "r²SCAN, from cells of slightly less and more volume with the shape and atoms relaxed, at 0 K", "program": "our DFT code", "known_error": "In our tests of r²SCAN on three strongly magnetic metals, the net moment's fall with pressure was within 12% of the measured one in two of them, but three times too small in YFe₂, and in 29 crystals whose d ln m/d ln V was 1 or more, another meta-GGA found no magnetic order in half, and typically differed by a factor of two in the rest; none of those tests used our PAW files with 4f in the core."}, "notes": ["The remaining notes are on the crystal's structure and ground state.", "Dy is calculated as trivalent, with its 4f electrons held in the core, so their moment and levels are left out. Its PAW file is pslibrary's, regenerated with an added f projector that was set by agreement with VASP.", "A non-collinear magnetic order, of which none was calculated, may be lower.", "r²SCAN can give a metal moments that are too large, or that the real one lacks, and can choose the wrong order."], "caution": "The crystal's structure or ground state is in some doubt; see the notes after the results.", "structure": {"cell": {"a": 8.885, "c": 5.084}, "sites": [["Dy", "2a", 0, 0, 0], ["Mn", "8f", 0.25, 0.25, 0.25], ["Al", "8i", 0.3419, 0, 0], ["Al", "8j", 0.279, 0.5, 0]], "relaxed_in": "r²SCAN", "starting_structure": "a calculated one from the Materials Project"}, "values": {"log_moment_slope_with_log_volume": 1.44, "hydrostatic_bulk_modulus_GPa": 96.3}, "ground_state": {"method": "r²SCAN", "program": "our DFT code", "energy_above_hull_meV_per_atom": 0, "magnetic_order_without_4f_moments": "antiferromagnetic"}, "notes_on_the_results": {"notes": ["With 2% less and more volume (steps of 0.02 in ln V), and the shape and atoms relaxed, in the same magnetic order, the pressure changes by +2.01 and −1.84 GPa, which is a bulk modulus of 96.3 GPa. Each 1% of volume changes a by 0.31% and c by 0.38%.", "The integral of the spin density's size, which is 1.01 μB per atom, changes by −2.93% when squeezed and by +2.85% when stretched, so d ln m/d ln V is 1.44.", "The remaining notes are on the crystal's structure and ground state.", "Against the structure on which the magnetic orders were first compared, the lowest one's relaxation strains the crystal by up to 2.3% and shifts atoms by up to 0.04 Å."]}, "run_times": {"this_property": ["Our DFT code, r²SCAN relaxation in a fixed cell, 5 runs (26 atoms, 250 k-points, spin-polarised): from 36 s (1 step) to 50 s (3 steps) on 16 vCPUs (AMD EPYC), summing to 3.6 min."]}}